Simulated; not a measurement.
{"formula": "SrPuO3", "space_group": "Imma", "property": "magnetic ground state among collinear orders", "method": {"name": "r²SCAN", "program": "dft", "known_error": "On compounds of Ce, Yb and the actinides in our tests, it told rightly whether a magnet has a net moment or is an antiferromagnet in 29 of 41, and gave moments to 30 of 43 that have no magnetic order."}, "notes": ["The moments are spins alone, and a site's is that within a sphere whose radius is about 0.4 of its atom's shortest bond.", "A label such as O1 counts that element's sites, in the structure's order.", "The values with spin–orbit coupling rest on a further run, with no atom moved and the spins started along c. All the others leave it out. A small change in an actinide's spin doesn't show that the coupling matters little.", "A partly filled 5f shell has several states in r²SCAN, and a calculation can end in one that is up to 0.1 eV per atom above the lowest, with another gap and another ranking of the magnetic orders.", "The moments on plutonium are the spins alone, without the orbital moment, which opposes the spin and is usually as large or larger. The real moments on plutonium, and their order, may be quite different, or they may vanish.", "The fillings of the 5f orbitals in these states weren't compared, so some of the difference between them may not be a coupling of the spins.", "r²SCAN puts the filled 5f levels of plutonium too high and the empty ones too low, so the real gap may be much wider than r²SCAN's, as it was by 1.5 to 2 eV in our tests of three dioxides."], "caution": "Some of these results are doubtful; see the notes after them.", "structure": {"cell": {"a": 6.063, "b": 8.592, "c": 6.074}, "sites": [["Sr", "4e", 0, 0.25, 0.4763], ["Pu", "4a", 0, 0, 0], ["O", "4e", 0, 0.25, 0.8915], ["O", "8g", 0.25, 0.066, 0.25]], "relaxed_in": "r²SCAN", "starting_structure": "a calculated one from the Alexandria database"}, "values": {"magnetic_order": "antiferromagnetic", "kind_of_order_is_decided_in_this_method": true, "net_moment_μB_per_formula_unit": 0.0, "site_moments_μB": {"Pu": [3.55, -3.55], "O1": [0.04, -0.04]}, "with_spin_orbit": {"sizes_of_spin_moments_μB": {"Pu": 3.36}}, "without_it_on_the_same_k_points": {"sizes_of_spin_moments_μB": {"Pu": 3.55}}, "list_of_orders": [{"order": "the ground state's order (spins opposed in none of the Pu–Pu pairs at 4.27 Å, all at 4.31 Å and 4/5 at 6.07 Å)", "energy_meV_per_magnetic_atom": -52}, {"order": "spins opposed in none of the Pu–Pu pairs at 4.27 Å, half at 4.31 Å and 3/5 at 6.07 Å", "energy_meV_per_magnetic_atom": -48}, {"order": "spins opposed in half of the Pu–Pu pairs at 4.27 Å, half at 4.31 Å and 2/5 at 6.07 Å", "energy_meV_per_magnetic_atom": -41}, {"order": "spins opposed in half of the Pu–Pu pairs at 4.27 Å, half at 4.31 Å and 3/5 at 6.07 Å", "energy_meV_per_magnetic_atom": -41}, {"order": "spins opposed in all of the Pu–Pu pairs at 4.27 Å, all at 4.31 Å and none at 6.07 Å", "energy_meV_per_magnetic_atom": -39}, {"order": "parallel spins", "energy_meV_per_magnetic_atom": 0}]}, "ground_state": {"method": "r²SCAN", "program": "dft", "energy_above_hull_meV_per_atom": 42}, "notes_on_the_results": {"notes": ["By their coarse meshes of k-points, the list's energies can be several meV off.", "Another structure of this formula, one built by analogy in space group Pnma, lies 20 meV per atom below the crystal.", "Spins are opposed in 2/3 of the Pu–Pu pairs at 4.29 Å and in 2/3 at 6.07 Å. The spins form alternating (001) layers, 3.0 Å apart. The pairs that O bridges at over 140° are Pu–O–Pu at 4.29 Å (146 to 150°), 2/3 opposed.", "This is the lowest state found from nine collinear starts. The list's distances and energies, per Pu, are from rougher runs with fewer k-points, on the structure relaxed from parallel spins. With the two compared states relaxed and with the full k-points, this state lies 57 meV per Pu below parallel spins. The list leaves out further states, from −38 up."]}}